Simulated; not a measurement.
{"property": "XPS core-level shifts at a defect", "host": "rutile SnO₂", "formula": "SnO2", "space_group": "P4_2/mnm", "defect": "In on a site of Sn next to an interstitial H", "symbol": "In_Sn–H_i(0)", "charge": 0, "series": ["Core-level shifts of In in rutile SnO₂", "Core-level shifts of the host's atoms around a guest on a site of Sn next to an interstitial H in rutile SnO₂"], "method": "Every value is calculated by DFT, and not measured, in the plane-wave PAW program VASP 6.6.1. The cell has 120 sites, on a lattice from r²SCAN in our DFT code, with one mean-value k-point, a cutoff of 410 eV and the PAW files H, In_d, O and Sn_d. The start is the lowest state of this charge in an earlier search of many sites, shapes and spins, in r²SCAN and HSE06. Its relaxation is in the meta-GGA r²SCAN, as a closed shell. That state's bonds, charges and core levels are used to choose at most three atoms, within 5.5 Å of the defect. On that structure, r²SCAN, the screened hybrid HSE06 and the GGA PBEsol give each one's binding energy as the difference of two total energies (ΔSCF), without and with a whole core hole. Its electron leaves the cell, the valence electrons relax, and the atoms and the other core electrons are held. The hole has no spin, and there is no spin–orbit coupling. Such an energy holds a constant of the PAW file, so only its shift is given, from a reference in the same supercell. Our own code aligns each cell with the perfect one by its far atoms' core levels, and takes out the potential of a charged defect's images, as Kumagai and Oba's point charges (Phys. Rev. B 89, 195205) in the crystal's calculated static permittivity. Bader charges are from critic2, with the smooth valence density summed in the whole density's basins, so they can differ from all-electron ones. The warm-ups start from neutral atoms' density, which in a charged cell draws a harmless warning from VASP's mixer (BRMIX).", "definitions": "A positive shift is to a higher binding energy. It's that between two peaks of one sample, with one Fermi level, in the limit of few defects. A defect that moves the Fermi level also moves all the peaks together, which isn't counted. A charged defect's own potential is counted, with no screening by free carriers or by a nearby defect of the other sign. The initial-state part is from the Kohn–Sham core level in the ground state, and the screening part is the rest, which is negative where the electrons screen the hole better than at the reference. The final state is the one that an SCF with a closed shell reached, and there are no satellites, widths or intensities. Few atoms lie beside a dilute defect, so a shift doesn't show that its peak could be seen. A small v is a vacancy.", "lab_check": "This method missed its lab check, whose mark was a mean miss of 25%. On 36 shifts of a host's atom with one or two known bonds changed, r²SCAN's mean miss was 0.63 eV, or 56% of the measured shifts' mean size (59% in HSE06 and 52% in PBEsol). Of the 34 that were measured at 0.3 eV or more, it gave 33 the right sign and 1 almost no shift, but it gave the smaller shift of Si–H in silicon the wrong sign. All are lines of O, C, Si, Ge or As, so no metal's line was checked, and none was measured at a lone defect in a bulk crystal. They are of the same bond at a surface, at an interface or in a film, where its strain, screening and charge differ. Our shift was too large in 13 of the 14 where our defect was charged (mostly O–H), and too small in 15 of the 22 where it was neutral. On 6 shifts between two forms of a guest, mostly in heavily doped or implanted samples, r²SCAN's mean miss was 2.55 eV (89%), with every sign right. Most of that miss is from two shifts in SiO₂ between forms of opposite charge, which it made about 2.5 times too large.", "known_error": "In our tests in r²SCAN, a cell about twice as large moved 35 shifts at 16 charged defects by a mean 0.02 eV (1.5% of their mean size) and at most 0.08, and 12 shifts at 6 neutral ones by a mean 0.04 eV (6%) and at most 0.15, at a deep defect in silicon. A cutoff of 600 eV with harder PAW files for the light elements moved 20 shifts by a mean 0.01 eV (0.7%). Like atoms' core levels in the perfect cells differ by up to 0.04 eV, and mostly by under 0.01, so a shift of under 0.1 eV means little. Searching 61 defects again, with three times the random moves, found a lower state at 7 of their 183 stable charges (4%).", "notes": ["H has no core level."], "lines": [{"line": "In 3d", "atom": "In1", "which": "the defect's own In", "neighbours_in_r²SCAN": "6 O at 2.09 to 2.29 Å", "Bader_charge_in_r²SCAN_e": 2.0, "against": "the line of In_Sn(-1) in the same crystal", "shift_eV": {"r²SCAN": 0.65, "HSE06": 0.66, "PBEsol": 0.61}, "agreement_between_methods": "The three methods agree on the sign. They span 0.05 eV, or 8% of their mean size.", "parts_in_r²SCAN_eV": {"initial_state": 0.66, "screening": -0.01}, "alignment_and_images_included_in_r²SCAN_eV": 0.33, "reference_sites_in_r²SCAN": [{"neighbours": "6 O at 2.12 to 2.15 Å", "Bader_charge_e": 2.01}]}, {"line": "O 1s", "atom": "O3", "which": "an O that is bonded to H, and is on or near a site of its own, 1.0 Å from the nearest part of the defect", "neighbours_in_r²SCAN": "1 H at 0.98 Å, 2 Sn at 2.15 to 2.17 Å and 1 In at 2.29 Å", "Bader_charge_in_r²SCAN_e": -1.32, "against": "the line of O in the perfect crystal", "shift_eV": {"r²SCAN": 1.99, "HSE06": 2.0, "PBEsol": 1.82}, "agreement_between_methods": "The three methods agree on the sign. They span 0.18 eV, or 9% of their mean size.", "parts_in_r²SCAN_eV": {"initial_state": 1.47, "screening": 0.52}, "alignment_and_images_included_in_r²SCAN_eV": 0.0, "reference_sites_in_r²SCAN": [{"neighbours": "3 Sn at 2.06 to 2.07 Å", "Bader_charge_e": -1.29}]}, {"line": "O 1s", "atom": "O9", "which": "of the O at and around the defect, the one with the largest negative initial-state shift, which is on or near a site of its own, 2.1 Å from the nearest part of the defect", "neighbours_in_r²SCAN": "2 Sn at 2.02 to 2.03 Å and 1 In at 2.14 Å", "Bader_charge_in_r²SCAN_e": -1.28, "against": "the line of O in the perfect crystal", "shift_eV": {"r²SCAN": -0.47, "HSE06": -0.48, "PBEsol": -0.43}, "agreement_between_methods": "The three methods agree on the sign. They span 0.05 eV, or 11% of their mean size.", "parts_in_r²SCAN_eV": {"initial_state": -0.48, "screening": 0.01}, "alignment_and_images_included_in_r²SCAN_eV": 0.0, "reference_sites_in_r²SCAN": [{"neighbours": "3 Sn at 2.06 to 2.07 Å", "Bader_charge_e": -1.29}]}], "structure_in_r²SCAN": {"shape": "One In lies on a 6-fold site of Sn, with 6 O at 2.09 to 2.29 Å and 1 H at 2.61 Å. One H lies between the sites, with 1 O at 0.98 Å. Those two atoms are 2.61 Å apart.", "largest_force_eV_per_Å": 0.02, "triplet_above_the_closed_shell_at_this_structure_and_k_point_eV": 2.65, "nearest_and_most_shifted_atoms": {"columns": "atom, x, y and z (Å from the defect's middle), Bader charge (e), and initial-state shift (eV; In 3d, O 1s and Sn 3d) from its own site in the perfect crystal, or for one of the defect's own atoms from its reference", "rows": ["In1 0.110 -0.983 -0.852 +2.00 +0.66", "H2 -0.110 0.983 0.852 +0.66 –", "O3 -0.758 0.243 0.878 -1.32 +1.47", "O4 1.013 -1.876 -2.515 -1.29 -0.45", "O5 -1.468 -2.372 -0.784 -1.28 -0.33", "O6 0.976 -1.858 0.874 -1.28 -0.22", "O7 0.909 2.848 0.811 -1.30 +0.16", "O8 1.534 0.594 -0.770 -1.28 -0.34", "O9 -0.884 0.038 -2.453 -1.28 -0.48", "O10 1.509 0.549 2.389 -1.30 +0.02", "Sn11 -2.461 1.546 0.801 +2.56 +0.24", "O12 -1.456 2.428 2.389 -1.29 +0.05", "O13 -1.434 2.402 -0.778 -1.29 +0.05", "Sn14 0.110 -0.974 2.456 +2.57 +0.17", "Sn15 2.497 1.486 0.793 +2.56 -0.01", "Sn16 0.041 -0.900 -4.005 +2.58 -0.25"]}, "references": {"In_Sn(-1)": "One In lies on a 6-fold site of Sn, with 6 O at 2.12 to 2.15 Å."}, "primitive_cell_Å": ["0.0000 0.0000 3.2007", "4.7596 0.0000 0.0000", "0.0000 4.7596 0.0000"], "supercell_matrix": [[-2, 2, -1], [2, -1, -2], [-2, -2, 1]], "nearest_image_Å": 12.4}, "run_times": ["r²SCAN relaxation in VASP, with core levels and a triplet's single point, 2 runs (120 to 121 atoms): 381 to 1,077 s each on 16 vCPUs (AMD EPYC).", "r²SCAN relaxation of the perfect cell in VASP, with core levels (120 atoms): 275 s on 16 vCPUs (AMD EPYC).", "r²SCAN single point in VASP, and its Bader charges in critic2, 3 runs (120 to 121 atoms): 169 to 263 s each on 16 vCPUs (AMD EPYC).", "r²SCAN single points without a core hole and with each, in VASP, from a semilocal warm-up, 3 runs (120 to 121 atoms): 308 to 1,015 s each on 16 vCPUs (AMD EPYC).", "HSE06 single point without a core hole, in VASP, from a semilocal warm-up, 3 runs (120 to 121 atoms): 693 to 1,164 s each on 16 vCPUs (AMD EPYC).", "HSE06 single point with a core hole, in VASP, from a semilocal warm-up, 5 runs (120 to 121 atoms): 725 to 1,022 s each on 16 vCPUs (AMD EPYC).", "PBEsol single points without a core hole and with each, in VASP, from a semilocal warm-up, 3 runs (120 to 121 atoms): 261 to 818 s each on 16 vCPUs (AMD EPYC).", "PBEsol single point without a core hole, in VASP, from a semilocal warm-up (120 atoms): 95 s on 16 vCPUs (Intel Xeon)."]}